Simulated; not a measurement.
{"formula": "Rb4CePa3O12", "space_group": "Im-3m", "property": "plasma frequency and Fermi velocity", "method": {"name": "r²SCAN", "program": "The DFT code and BoltzTraP2 26.3.1", "known_error": "In our tests on 28 metals, its plasma frequencies missed the measured ones by 13% in the median and were mostly too high, most of all in the magnets Fe and FeSn, at 1.7 and 2.6 times the measured."}, "notes": ["BoltzTraP2 interpolated the bands from 72 irreducible k-points. The sums over the Fermi surface are at 300 K, without spin–orbit coupling. The plasma frequency is Drude's, unscreened. All electrons are taken to have one mean free path λ, which isn't calculated. Correlations that make electrons heavier are left out.", "In reality an actinide's 5f bands are much changed by spin–orbit coupling and by correlation, which are left out, so these figures are only a rough guide wherever those bands reach the Fermi level.", "Where Ce's 4f states lie at the Fermi level, their correlation can make the real velocity and plasma frequency far lower.", "The remaining notes are on the crystal's structure and ground state.", "Few compounds of Pa have been made, so a missing competing phase is likelier than usual.", "r²SCAN leaves the 4f electron of trivalent Ce at the Fermi level, which can make an insulator a metal. A partly filled 4f shell has several states in r²SCAN, and a calculation can end in one that is up to 0.1 eV per atom above the lowest."], "caution": "The crystal's structure or ground state is in some doubt; see the notes after the results.", "structure": {"cell": {"a": 8.773}, "sites": [["Rb", "8c", 0.25, 0.25, 0.25], ["Ce", "2a", 0, 0, 0], ["Pa", "6b", 0, 0.5, 0.5], ["O", "12d", 0.25, 0, 0.5], ["O", "12e", 0.2572, 0, 0]], "relaxed_in": "r²SCAN", "starting_structure": "a calculated one from the Alexandria database"}, "values": {"plasma_frequency_eV": 2.0, "rms_fermi_velocity_1e5_m_per_s": 2.61, "resistivity_times_mean_free_path_1e-16_ohm_m2": 35.3}, "ground_state": {"method": "r²SCAN", "program": "dft", "energy_above_hull_meV_per_atom": 40, "magnetic_order": "none"}, "notes_on_the_results": {"notes": ["On their own k-mesh, these sums have 0.38 states per eV and atom at the Fermi level.", "The remaining notes are on the crystal's structure and ground state.", "The ground state's Fermi level lies about 0.2 eV below a gap of about 2.1 eV, with 1 hole between them for every 20 atoms. A functional without exact exchange, or a high symmetry, can spread out a carrier that the real crystal traps.", "Spin–orbit coupling takes the ground state's density of states at the Fermi level from 0.39 to 0.21 per eV per atom."]}, "run_times": {"this_property": ["r²SCAN single point with band energies, 5 runs (20 atoms, 6×6×6 k-mesh): from 5 s (bands at 35 k-points) to 34 s (bands at 320 k-points) on 16 vCPUs, summing to 86 s.", "BoltzTraP2, band interpolation and Boltzmann transport, 3 runs (20 atoms, 9 bands): from 2 s (16 irreducible k-points) to 3 s (72 irreducible k-points) on 4 vCPUs (AMD EPYC), summing to 8 s.", "Together these used 23 vCPU-minutes."]}}